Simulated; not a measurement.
{"formula": "ZrRh2Au", "space_group": "P4/mmm", "property": "phonon-limited electrical resistivity", "method": {"name": "An attempt at harmonic phonons and their coupling to each spin's electrons by linear response in PBEsol, without spin–orbit coupling", "program": "dft", "known_error": "It leaves out magnons and disorder of the spins, and in our tests it gave 0.24 to 0.79 times the measured resistivities of seven magnets that are ordered at 300 K, and Fe's current a polarisation of 21%, against 77% measured in a film (arXiv:2412.20531)."}, "notes": ["It's in PBEsol since we don't run r²SCAN's linear response on magnets."], "caution": "The crystal's structure or ground state is in some doubt; see the notes after the results.", "structure": {"cell": {"a": 4.094, "c": 3.814}, "sites": [["Zr", "1a", 0, 0, 0], ["Rh", "2e", 0, 0.5, 0.5], ["Au", "1c", 0.5, 0.5, 0]], "relaxed_in": "r²SCAN", "starting_structure": "a calculated one from the Alexandria database"}, "values": {"resistivity_300K_microohm_cm": null}, "ground_state": {"method": "r²SCAN", "program": "dft", "energy_above_hull_meV_per_atom": 0, "magnetic_order": "ferromagnetic", "kind_of_order_is_decided_in_this_method": false}, "notes_on_the_results": {"notes": ["No value is given. PBEsol loses its moments, so the response would be of another state than the ground state's. Either state may be the real one.", "The remaining notes are on the crystal's structure and ground state.", "The magnetic order is undecided, since the lowest states are too close to rank with confidence. DFT often gives a metal weak moments that the real one lacks, so this one's may not be real."]}, "run_times": {"this_property": ["PBEsol single point (4 atoms, 128 k-points, spin-polarised): 3 s on 4 vCPUs (AMD EPYC).", "PBEsol relaxation, 2 runs (4 atoms): 14 s (588 k-points, 6 steps) and 26 s (3,380 k-points, 4 steps) on 4 vCPUs (Intel Xeon).", "PBEsol relaxation (4 atoms, 3,380 k-points, spin-polarised, 2 steps): 16 s on 16 vCPUs (Intel Xeon).", "Together these used 7.1 vCPU-minutes."]}}